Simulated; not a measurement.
{"title": "C in place of Si, by its depth in Si(001)-2×1, strained by +1.5% in its plane", "sort": "surface segregation", "process": "epitaxy on Si from the vapour, or its doping, pretreatment or contamination", "equation": "C (deep) + Si (shallow) → C (shallow) + Si (deep)", "surface": "Si(001)-2×1, strained by +1.5% in its plane: rows of dimers, eight to a cell. It is clean.", "series": [{"series": "surface segregation, as the strain changes (dopant: C; crystal: Si; face: (001)-2×1; cover: none)", "what_changes": "the strain", "here": "strained by +1.5% in its plane"}, {"series": "surface segregation, as the dopant changes (crystal: Si; face: (001)-2×1; cover: none; strain: strained by +1.5% in its plane)", "what_changes": "the dopant", "here": "C"}, {"series": "surface segregation, as the cover changes (dopant: C; crystal: Si; face: (001)-2×1; strain: strained by +1.5% in its plane)", "what_changes": "the cover", "here": "none"}], "method": {"slab": "The slab has 14 atomic layers, and was built, before its strain, at the bulk's r²SCAN+rVV10 lattice constants. Its lowest two layers are held, as is the underside's ending of H. The top's reconstruction and cover were chosen, and weren't tested against others. The dopant was relaxed from the lattice's sites. No other form, such as an interstitial, was searched for. For this record DFT relaxed all but the 64 held atoms of the slab's 256 (Si₂₂₃CH₃₂), in a periodic cell of 15.61 by 15.61 Å at 90° (2.44 nm²) that is 30 Å high. Any DFT that went into making the slab beforehand, as for its lattice constants, was done in our DFT code, another plane-wave PAW code.", "dft": "Plane-wave PAW DFT in VASP 6.6.1, with a cutoff of 500 eV, the single k-point (0.25, 0.25), Gaussian smearing of 0.02 eV and a dipole correction. The PAW datasets are VASP's C_GW_new, H_GW and Si, whose projectors are applied in real space on slabs. Structures were converged on r²SCAN+rVV10's own forces, to 0.03 eV/Å unless a doubt says otherwise, by our optimiser, in which a learned potential only chooses the next point. Each energy is then a single point from a fresh start, with its total moment held at a whole number. Where a closed shell on a slab had orbitals that polarise easily, or a narrow gap, a start with opposed moments was tried too, and a triplet if that won, if the gap was narrow or, in r²SCAN+rVV10, if one atom had filled and empty levels close together. A molecule with a small gap was tried at other total moments. Other methods began from r²SCAN+rVV10's moments, and on a slab kept an open shell's total. The lowest state is given, and that search can miss a lower one. The values in HSE06-D3(BJ), rev-vdW-DF2 and RPBE are such single points on r²SCAN+rVV10's structures, and not those methods' own minima or saddles. RPBE has no dispersion term, so can put a state that dispersion binds, as it does a large adsorbed molecule, far too high. Short launches in RPBE start each run, seed its spins, and print the charges of r²SCAN+rVV10's orbitals, which they then hold still. Their energies and forces, of which VASP can warn, aren't used.", "search": "Each slab was relaxed by DFT from the built lattice, with no search for rebuilt forms, so a lower form may exist."}, "known_errors": ["This sort of step missed our check against measurements. Against 6 measured segregation enthalpies on Si(001) and Ge(001), r²SCAN+rVV10 was off by 0.29 eV on average (53% of their mean size), and too low in 4. On the same structures the error was 0.30 eV (53%) in HSE06-D3(BJ), 0.26 eV (47%) in rev-vdW-DF2, 0.28 eV (51%) in RPBE. Of 9 differences over 0.3 eV between those cases, r²SCAN+rVV10 had the right sign in 8, and was off by 0.39 eV (72%) on average. The references are all one laboratory's, from growth that may not have reached equilibrium, and no compound was checked. These checks, and any counts of repeated searches, are from calculations in our DFT code, another code. On our DFT code's structures for 81 cases, VASP's barriers and energies differed from that code's by a mean 0.016 eV in r²SCAN+rVV10 (1.4% of their mean size), by 0.009 eV or less in HSE06-D3(BJ) and RPBE (under 1%), and by 0.031 eV in rev-vdW-DF2 (3%). In the 38 quickest of 64 cases that were repeated whole, r²SCAN+rVV10's values differed by a median 0.013 eV (1%). But three of those searches ended with another path or site, and had values up to fourfold, or 1.5 eV, apart.", "In our DFT code, a finer k-mesh moved barriers and reaction energies by under 0.01 eV on average (under 1%), and by 0.17 eV at most.", "Segregation energies can depend more on the k-mesh than that average, where the dopant gives a carrier. A dopant can also give its carrier to the surface's own states, and its energy then needn't have levelled off by the deep reference's layer. Those tests were in our DFT code.", "Energies are electronic ones, extrapolated to no smearing, with no zero-point, thermal or entropy terms and no spin–orbit coupling. They hold for this slab and coverage, and the slab's size wasn't varied for this case."], "values": [{"quantity": "segregation energy to the top atomic layer", "definition": "The neutral slab's energy with the C atom there, less that with it in the ninth atomic layer, so it's negative where the shallower site is favoured. There is one C atom to 244 Å² of the face, so neither state is the dilute bulk's.", "eV": {"r²SCAN+rVV10": -1.02, "HSE06-D3(BJ)": -0.95, "rev-vdW-DF2": -0.84, "RPBE": -0.92}, "agreement": "The slab's 3 methods with dispersion agree on the sign, and span 0.18 eV, or 18% of r²SCAN+rVV10's value. RPBE, without dispersion, has the same sign as r²SCAN+rVV10."}, {"quantity": "segregation energy to the second atomic layer", "definition": "As for the value before, at this site.", "eV": {"r²SCAN+rVV10": -0.43, "HSE06-D3(BJ)": -0.29, "rev-vdW-DF2": -0.37, "RPBE": -0.42}, "agreement": "The slab's 3 methods with dispersion agree on the sign, and span 0.14 eV, or 33% of r²SCAN+rVV10's value. RPBE, without dispersion, has the same sign as r²SCAN+rVV10."}, {"quantity": "segregation energy to the third atomic layer (between the dimer rows)", "definition": "As for the value before, at this site.", "eV": {"r²SCAN+rVV10": 0.5, "HSE06-D3(BJ)": 0.51, "rev-vdW-DF2": 0.42, "RPBE": 0.4}, "agreement": "The slab's 3 methods with dispersion agree on the sign, and span 0.09 eV, or 18% of r²SCAN+rVV10's value. RPBE, without dispersion, has the same sign as r²SCAN+rVV10."}, {"quantity": "segregation energy to the third atomic layer (under a dimer row)", "definition": "As for the value before, at this site.", "eV": {"r²SCAN+rVV10": -0.71, "HSE06-D3(BJ)": -0.62, "rev-vdW-DF2": -0.66, "RPBE": -0.7}, "agreement": "The slab's 3 methods with dispersion agree on the sign, and span 0.09 eV, or 13% of r²SCAN+rVV10's value. RPBE, without dispersion, has the same sign as r²SCAN+rVV10."}, {"quantity": "segregation energy to the fourth atomic layer (between the dimer rows)", "definition": "As for the value before, at this site.", "eV": {"r²SCAN+rVV10": 0.34, "HSE06-D3(BJ)": 0.36, "rev-vdW-DF2": 0.28, "RPBE": 0.28}, "agreement": "The slab's 3 methods with dispersion agree on the sign, and span 0.08 eV, or 24% of r²SCAN+rVV10's value. RPBE, without dispersion, has the same sign as r²SCAN+rVV10."}, {"quantity": "segregation energy to the fourth atomic layer (under a dimer row)", "definition": "As for the value before, at this site.", "eV": {"r²SCAN+rVV10": -0.7, "HSE06-D3(BJ)": -0.71, "rev-vdW-DF2": -0.64, "RPBE": -0.64}, "agreement": "The slab's 3 methods with dispersion agree on the sign, and span 0.07 eV, or 10% of r²SCAN+rVV10's value. RPBE, without dispersion, has the same sign as r²SCAN+rVV10."}, {"quantity": "segregation energy to the sixth atomic layer", "definition": "As for the value before, at this site.", "eV": {"r²SCAN+rVV10": -0.04, "HSE06-D3(BJ)": -0.03, "rev-vdW-DF2": -0.05, "RPBE": -0.06}, "agreement": "The slab's 3 methods with dispersion agree on the sign, and span 0.02 eV. RPBE, without dispersion, has the same sign as r²SCAN+rVV10."}], "notes": ["HSE06-D3(BJ)'s exact exchange is on VASP's coarser grid (PRECFOCK = Fast). "], "states": {"about": "All of these are r²SCAN+rVV10's, unless a key names another method. An atom's number is its place in the cell, and a bonded neighbour is any atom within about 1.3 times the sum of the covalent radii, which at a saddle can be a mere contact. A slab's gap and edges are those of the whole thin slab at its k-points, surface states and underside included, so they aren't the material's own. Those points omit Γ, so they can overstate even the slab's gap, and serve only to compare states. The dipole is the whole cell's, and is positive where its positive end is on top. Bader's charges are left out where their basins were doubtful, and on a slab with covalent bonds between like atoms, where their signs can mislead. Hirshfeld's are on another scale, and are usually several times smaller. ", "each": [{"state": "C in the top atomic layer", "formula": "Si₂₂₃CH₃₂", "forms_relaxed_by_dft": 2, "bonded_neighbours_Å": {"C11": "Si12 1.80, Si27 1.88, Si23 1.88"}, "hirshfeld_charges_e": {"C11": -0.31}, "gap_eV": {"r²SCAN+rVV10": 0.42, "HSE06-D3(BJ)": 0.78}, "band_edges_from_the_vacuum_eV": {"r²SCAN+rVV10": {"highest_filled": -5.21, "lowest_empty": -4.79}, "HSE06-D3(BJ)": {"highest_filled": -5.34, "lowest_empty": -4.56}}, "dipole_e_Å": -0.25, "positions_Å": "C11 8.71 7.80 23.60; Si12 10.51 7.80 23.72; Si23 8.02 6.14 23.06; Si27 8.02 9.46 23.06"}, {"state": "C in the second atomic layer", "formula": "Si₂₂₃CH₃₂", "forms_relaxed_by_dft": 4, "bonded_neighbours_Å": {"C23": "Si7 1.93, Si11 1.94, Si38 2.02, Si39 2.06"}, "hirshfeld_charges_e": {"C23": -0.27}, "gap_eV": {"r²SCAN+rVV10": 0.38, "HSE06-D3(BJ)": 0.67}, "band_edges_from_the_vacuum_eV": {"r²SCAN+rVV10": {"highest_filled": -5.16, "lowest_empty": -4.78}, "HSE06-D3(BJ)": {"highest_filled": -5.26, "lowest_empty": -4.6}}, "dipole_e_Å": -0.31, "positions_Å": "Si7 8.73 4.19 23.38; Si11 8.70 7.57 23.43; C23 8.04 5.88 22.75; Si38 6.21 5.87 21.90; Si39 9.71 5.87 21.55"}, {"state": "C in the third atomic layer (between the dimer rows)", "formula": "Si₂₂₃CH₃₂", "forms_relaxed_by_dft": 2, "bonded_neighbours_Å": {"C38": "Si54 2.04, Si58 2.04, Si23 2.04, Si22 2.04"}, "hirshfeld_charges_e": {"C38": -0.25}, "gap_eV": {"r²SCAN+rVV10": 0.32, "HSE06-D3(BJ)": 0.67}, "band_edges_from_the_vacuum_eV": {"r²SCAN+rVV10": {"highest_filled": -5.2, "lowest_empty": -4.89}, "HSE06-D3(BJ)": {"highest_filled": -5.35, "lowest_empty": -4.68}}, "dipole_e_Å": -0.34, "positions_Å": "Si22 4.10 5.91 22.77; Si23 7.60 5.79 22.77; C38 5.85 5.85 21.73; Si54 5.83 4.15 20.61; Si58 5.88 7.55 20.61"}, {"state": "C in the third atomic layer (under a dimer row)", "formula": "Si₂₂₃CH₃₂", "forms_relaxed_by_dft": 2, "bonded_neighbours_Å": {"C39": "Si59 1.95, Si55 1.95, Si24 1.99, Si23 1.99"}, "hirshfeld_charges_e": {"C39": -0.27}, "gap_eV": {"r²SCAN+rVV10": 0.37, "HSE06-D3(BJ)": 0.73}, "band_edges_from_the_vacuum_eV": {"r²SCAN+rVV10": {"highest_filled": -5.24, "lowest_empty": -4.87}, "HSE06-D3(BJ)": {"highest_filled": -5.39, "lowest_empty": -4.66}}, "dipole_e_Å": -0.34, "positions_Å": "Si23 8.23 5.89 22.66; Si24 11.28 5.81 22.66; C39 9.75 5.85 21.38; Si55 9.77 4.18 20.37; Si59 9.74 7.52 20.37"}, {"state": "C in the fourth atomic layer (between the dimer rows)", "formula": "Si₂₂₃CH₃₂", "forms_relaxed_by_dft": 2, "bonded_neighbours_Å": {"C58": "Si75 2.04, Si42 2.04, Si38 2.04, Si74 2.04"}, "hirshfeld_charges_e": {"C58": -0.25}, "gap_eV": {"r²SCAN+rVV10": 0.37, "HSE06-D3(BJ)": 0.73}, "band_edges_from_the_vacuum_eV": {"r²SCAN+rVV10": {"highest_filled": -5.25, "lowest_empty": -4.88}, "HSE06-D3(BJ)": {"highest_filled": -5.43, "lowest_empty": -4.7}}, "dipole_e_Å": -0.35, "positions_Å": "Si38 5.85 6.14 21.60; Si42 5.85 9.46 21.60; C58 5.87 7.80 20.41; Si74 4.24 7.80 19.19; Si75 7.50 7.80 19.20"}, {"state": "C in the fourth atomic layer (under a dimer row)", "formula": "Si₂₂₃CH₃₂", "forms_relaxed_by_dft": 2, "bonded_neighbours_Å": {"C59": "Si39 1.98, Si43 1.98, Si75 2.00, Si76 2.00"}, "hirshfeld_charges_e": {"C59": -0.27}, "gap_eV": {"r²SCAN+rVV10": 0.35, "HSE06-D3(BJ)": 0.71}, "band_edges_from_the_vacuum_eV": {"r²SCAN+rVV10": {"highest_filled": -5.22, "lowest_empty": -4.86}, "HSE06-D3(BJ)": {"highest_filled": -5.41, "lowest_empty": -4.69}}, "dipole_e_Å": -0.3, "positions_Å": "Si39 9.78 6.16 21.33; Si43 9.77 9.44 21.33; C59 9.76 7.80 20.22; Si75 8.06 7.80 19.18; Si76 11.48 7.80 19.18"}, {"state": "C in the sixth atomic layer", "formula": "Si₂₂₃CH₃₂", "forms_relaxed_by_dft": 2, "bonded_neighbours_Å": {"C87": "Si102 2.01, Si75 2.02, Si71 2.02, Si103 2.04"}, "hirshfeld_charges_e": {"C87": -0.26}, "gap_eV": {"r²SCAN+rVV10": 0.4, "HSE06-D3(BJ)": 0.77}, "band_edges_from_the_vacuum_eV": {"r²SCAN+rVV10": {"highest_filled": -5.25, "lowest_empty": -4.85}, "HSE06-D3(BJ)": {"highest_filled": -5.46, "lowest_empty": -4.69}}, "dipole_e_Å": -0.33, "positions_Å": "Si71 7.74 4.19 18.81; Si75 7.78 7.51 18.81; C87 7.76 5.85 17.66; Si102 6.13 5.85 16.49; Si103 9.47 5.85 16.55"}, {"state": "C in the ninth atomic layer", "formula": "Si₂₂₃CH₃₂", "forms_relaxed_by_dft": 2, "bonded_neighbours_Å": {"C139": "Si122 2.02, Si155 2.03, Si151 2.03, Si123 2.03"}, "hirshfeld_charges_e": {"C139": -0.25}, "gap_eV": {"r²SCAN+rVV10": 0.41, "HSE06-D3(BJ)": 0.78}, "band_edges_from_the_vacuum_eV": {"r²SCAN+rVV10": {"highest_filled": -5.26, "lowest_empty": -4.85}, "HSE06-D3(BJ)": {"highest_filled": -5.44, "lowest_empty": -4.66}}, "dipole_e_Å": -0.33, "positions_Å": "Si122 6.14 7.80 14.76; Si123 9.48 7.80 14.80; C139 7.82 7.80 13.63; Si151 7.81 6.13 12.48; Si155 7.81 9.48 12.48"}]}, "run_times": ["r²SCAN+rVV10 relaxation in VASP, with the learned potential PET-MAD choosing the steps, 18 runs (256 atoms): 2,635 to 6,986 s each on 32 vCPUs (AMD EPYC, Intel Xeon).", "r²SCAN+rVV10 single point in VASP, after a rough start in RPBE, 18 runs (256 atoms): 1,260 to 14,281 s each on 32 vCPUs (AMD EPYC, Intel Xeon).", "rev-vdW-DF2 single point in VASP, after a rough start in RPBE, 8 runs (256 atoms): 2,013 to 4,069 s each on 32 vCPUs (AMD EPYC, Intel Xeon).", "RPBE single point in VASP, after a rough start in RPBE, 8 runs (256 atoms): 1,679 to 6,472 s each on 32 vCPUs (AMD EPYC, Intel Xeon).", "HSE06-D3(BJ) single point in VASP, after a rough start in RPBE, 8 runs (256 atoms): 7,179 to 20,557 s each on 32 vCPUs (AMD EPYC, Intel Xeon)."]}